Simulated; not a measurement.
{"formula": "Y2NiSn3", "space_group": "Cm", "property": "Bader charges", "method": {"name": "r²SCAN, with Bader's analysis of the density", "program": "our DFT code", "known_error": "In our tests on over 100 crystals, our DFT code's and VASP's mean charges of an element differed by 0.01 e in the median, and by about 0.3 e at most, in perchlorates, where our DFT code's match a calculation with all the electrons."}, "notes": ["Sites are numbered by element in the order of the structure's list, and are given only where an element's atoms differ by 0.05 e or more.", "A Bader charge is not an oxidation state: in a salt it's usually smaller, and in an alloy it also counts how the atoms share the space.", "Our own script averages the atoms' charges, and gives any maximum of the density on a bond between two like atoms of a non-metal or metalloid to those atoms.", "Electrons between the atoms, as in an electride, count as an atom's unless the density has a maximum there.", "The values leave out spin–orbit coupling."], "values": {"mean_charges_e": {"Y": 1.54, "Ni": -0.78, "Sn": -0.77}, "charges_of_unlike_sites_e": {"Sn1": -0.8, "Sn2": -0.87, "Sn3": -0.64}, "mean_basin_volumes_Å3": {"Y": 17.3, "Ni": 18.5, "Sn": 28.7}}, "structure": {"cell": {"a": 11.048, "b": 4.505, "c": 7.254, "beta": 129.5}, "sites": [["Y", "2a", 0, 0, 0], ["Y", "2a", 0.1282, 0, 0.6053], ["Ni", "2a", 0.3819, 0, 0.5502], ["Sn", "2a", 0.3982, 0, 0.2077], ["Sn", "2a", 0.6642, 0, 0.9229], ["Sn", "2a", 0.753, 0, 0.43]], "relaxed_in": "r²SCAN", "starting_structure": "a calculated one from the Alexandria database"}, "ground_state": {"method": "r²SCAN", "program": "our DFT code", "energy_above_hull_meV_per_atom": 85, "magnetic_order": "none"}, "run_times": {"this_property": ["Our DFT code, r²SCAN single point with Bader charges (6 atoms, 672 k-points): 74 s on 4 vCPUs (Intel Xeon)."]}}